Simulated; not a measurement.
{"formula": "Ni5Ir", "space_group": "Cmmm", "property": "magnetocrystalline anisotropy and orbital moments", "method": {"name": "r²SCAN with spin–orbit coupling, in the projected form, by second variation, summed by tetrahedra", "program": "dft", "known_error": "On 20 ferromagnetic metals in our tests, given their measured structures and orders, it had the measured easy direction for 16 and the anisotropy constant within a factor of two for 10, but another order can reverse its sign. r²SCAN has no unique form for spins that can tilt. On 60 random magnets with small cells, in the DFT code but with smearing, older PAW data and coarser k-meshes, the spin–orbit part in its multicollinear form, which we trust less, differed from the projected form's by a median of 21%, and had the other sign for 6. In the projected form, second variation came within 10% of self-consistent runs for 56 of the 58 of those that had both."}, "notes": ["The anisotropy field is 2K/M, the magnetic hardness is √(K/μ₀M²), and the bound on the energy product is for a coercivity as large as that field.", "With so heavy an element, second variation can be a third off a self-consistent result.", "The anisotropy is for 0 K, and includes the dipolar energy. We haven't tested the orbital moments against measurements.", "An element's sites are numbered as they come in the structure.", "The remaining notes are on the crystal's structure and ground state.", "The magnetic orders were compared without spin–orbit coupling, which is strong on Ir, and can change which is lowest.", "r²SCAN can give a metal moments that are too large, or that the real one lacks, and can choose the wrong order."], "structure": {"cell": {"a": 3.575, "b": 10.652, "c": 3.554}, "sites": [["Ni", "2a", 0, 0, 0], ["Ni", "4i", 0, 0.3295, 0], ["Ni", "4j", 0, 0.1679, 0.5], ["Ir", "2c", 0.5, 0, 0.5]], "relaxed_in": "r²SCAN", "starting_structure": "a calculated one from the Alexandria database"}, "values": {"anisotropy_constant_MJ_per_m3": 5.45, "anisotropy_energy_meV_per_magnetic_atom": 0.38, "easy_axis": "b", "hard_axis": "c", "direction_is_clear_of_the_k_point_error": true, "anisotropy_field_T": 17, "magnetic_hardness_parameter": 3.28, "bound_on_the_energy_product_kJ_per_m3": 126, "spin_magnetisation_T": 0.8, "orbital_moments_μB": {"spins along b": {"Ni1": 0.04, "Ni2": 0.054, "Ni3": 0.056, "Ir": 0.142}, "spins along a": {"Ni1": 0.056, "Ni2": 0.037, "Ni3": 0.058, "Ir": 0.151}}}, "ground_state": {"method": "r²SCAN", "program": "dft", "energy_above_hull_meV_per_atom": 23, "magnetic_order": "ferromagnetic"}, "notes_on_the_results": {"notes": ["Spin–orbit coupling is added to the collinear state by second variation. In r²SCAN the spin moments within atomic spheres are Ni1 0.79, Ni2 0.87, Ni3 0.85, Ir 0.73 μB. The magnetic atoms are taken to be those of Ni1, Ni2, Ni3 and Ir.", "The easiest direction is b. Spins along a cost 0.383 meV per magnetic atom more, and along c, the hardest, 0.418. The barrier between the first two is K = 5.45 MJ/m³, to within about 0.35 from the k-points and how they are summed.", "In meV per magnetic atom, the energy along a less that along b is made of +0.361 from spin–orbit coupling in second variation with smearing, +0.023 from removing the smearing and +0.000 from the dipolar fields between the atoms (without a sample's shape). Half the change in each element's spin–orbit energy is Ni −0.114, Ir +0.488. That splits what two elements cause together equally between them, and would add up to the first part if second order were exact.", "Orbital moments are means over a site's atoms, projected on orthogonalised (Löwdin) atomic orbitals, in second variation, and positive where parallel to the atom's spin.", "The dipolar part is summed over the spin density of the run without spin–orbit coupling. It leaves out each atom's field on itself, taking an atom to be all the points that lie nearest to it.", "In its projected form, r²SCAN sees the spin density only along the direction that is being tested, so a tilt of the spins away from that direction has no exchange field.", "The finest k-mesh has 17,496 points. The directions' energies are summed on it by tetrahedra, which have no smearing but converge more slowly with the k-mesh. The density, the spin and orbital moments and the elements' shares have a Gaussian smearing of 0.1 eV. The PAW data and the cutoff, of 627 eV, are the defaults of the DFT code.", "The remaining notes are on the crystal's structure and ground state.", "Another structure of this formula, one from Alexandria in space group C2/m, lies 9 meV per atom below the crystal."]}, "run_times": {"this_property": ["r²SCAN single point (6 atoms, 648 k-points, spin-polarised): 28 s on 4 vCPUs (Intel Xeon).", "NumPy and SciPy, dipolar sum over the spin density: 3 s on 4 vCPUs (Intel Xeon).", "r²SCAN single point with force-theorem magnetic anisotropy, continued from the converged state, 2 runs (6 atoms, 648 k-points, spin-polarised): 4.0 min (5,184-point k-mesh for the non-self-consistent bands) and 9.0 min (17,496-point k-mesh for the non-self-consistent bands) on 4 vCPUs (Intel Xeon).", "Together these used 54 vCPU-minutes."]}}